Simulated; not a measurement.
{"material": "amorphous SiO₂/largely crystalline HfO₂ with an oxide layer of 50% Sm and 50% Sr", "family": "dipole layers between amorphous silica and largely crystalline hafnia", "design": {"dopant": "Sm", "codopant": "Sr", "share": 50}, "added_cations_1e14_per_cm2": {"Sm": 3.63, "Sr": 3.63}, "method": "Learned potentials made this structure. NEP89 quenched the two films, and PET-MAD relaxed them, and then, with every mass set to 25 u, melted the middle of the stack at 5000 K, held it at 3200 K for 4.5 ps, cooled it to 1400 K in 9 ps and then to 100 K, and relaxed it. r²SCAN in our DFT code at 500 eV (PAW, Γ point, dipole correction) then relaxed it for up to 12 steps, towards 0.12 eV/Å. Atoms tagged 0 stayed where the potentials put them, and those tagged 2 moved as one body. The undoped stacks' and crystalline oxides' values were calculated beforehand in our DFT code, with the same PAW files. A threshold shift is the vacuum step of a blank, which is the same stack with a layer of HfO₂, less this stack's. The learned potential is poor for open 4f shells, so it melted Y in place of Sm, and only the DFT relaxation tells the two apart. There Sm is trivalent, with its 4f electrons held in the core, so their levels are left out of the gap.", "check_against_measurements": "This method missed its check: for six elements, differences between mean shifts were 0.32 V off, where 0.25 was allowed and predicting no change gives 0.44. That supports a large change's direction, and not its size. The other quantities are unchecked. No measured shift was compared for Sm. Measured with Sr alone, in other stacks: the most negative of five caps of unknown dose (Kirsch et al., Applied Physics Letters, 2008), whose shifts were 0.25 to 0.6 V in size (Sivasubramani et al., VLSI Symposium 2007).", "limits": "There is no silicon channel, gate metal or fixed charge, and the layer was put at the interface by hand. The potentials have no explicit long-range electrostatics. PET-MAD's energies favour large dipoles more than r²SCAN's do, so it probably exaggerates differences between layers. The slab's free faces can set its gap. The melt's height is fixed by an assumed volume for each oxide, which the added thickness mostly repeats.", "note": "This is one small glass. Its step scatters from glass to glass by 0.6 to 1.2 V, depending on the layer, so only the mean of many is a prediction. A state's shares are as our DFT code divides it among the atoms, and another division would give other shares.", "caution": "Some of these results are doubtful; see the notes after them.", "zero_of_the_shifts": "The blank only adds HfO₂ to HfO₂, which should shift nothing, yet its vacuum step lies 0.26 ± 0.05 V from that of the stack with no layer, for an unknown cause. So the zero of these shifts is unsure by about that much, and those from the blank were mostly more negative than the measured ones.", "threshold_shift_of_all_cells_V": {"mean": -0.923, "standard_error": 0.067, "cells": 128, "mean_from_the_stack_with_no_layer": -0.659}, "r2SCAN": {"vacuum_step_hafnia_less_silica_eV": -0.372, "slab_gap_eV": 4.2, "highest_filled_state_shares": {"O": 0.95, "Si": 0.01, "Hf": 0.02, "Sr": 0.01, "Sm": 0.01}, "lowest_empty_state_shares": {"O": 0.63, "Si": 0.26, "Hf": 0.03, "Sr": 0.06, "Sm": 0.02}, "threshold_shift_V": -1.247, "largest_force_left_eV_per_angstrom": 0.035, "dopants": {"Sm": {"effective_coordination_number": 5.93, "oxygen_bond_angstrom": 2.37, "share_of_its_oxygens_on_Si": 0.6, "share_of_its_oxygens_on_Hf": 0.4}, "Sr": {"effective_coordination_number": 5.19, "oxygen_bond_angstrom": 2.537, "share_of_its_oxygens_on_Si": 0.7, "share_of_its_oxygens_on_Hf": 0.3}}, "Si_O_Si_bridges": 40, "oxygens_on_one_Si": 16, "O_O_bonds": 0}, "structure_from_the_learned_potentials": {"cell_angstrom": [10.5, 10.5, 29.0], "elements": "O O O O O O Si Si O Si Si O Si Si O O O Si O O O O O Si O Si O O O O O O Si O O Si Si Si O Si O O O O Si O O O Si O O Si Si Si O Si O O O Si O Si O O O Si O O O Si O O O Hf O Hf O O Hf O O O O O Hf Hf O O O O O O Hf O Hf O O O O Hf O O O O O O Hf Hf Hf Hf O O Hf O O O Hf Hf O O O Hf O O O Hf Hf Hf O Hf O O O Hf Hf O O Hf O O O O O Hf Sr O Sm Sm O Sr O O O O Sr O O Sm Sm O Sr O", "tags": "010010110101110000001111100001100101110110010101000011100010001111111111211221122212122212112112111122211112121122222122212122222121121112112111111111111111111111", "positions_angstrom": [[6.141, 8.973, 7.344], [0.026, 3.632, 11.914], [9.391, 1.949, 9.104], [10.166, 5.298, 6.298], [0.894, 7.637, 9.811], [6.963, 2.756, 8.456], [8.342, 3.202, 9.237], [3.881, 5.134, 15.275], [1.742, 6.793, 5.526], [4.398, 8.633, 10.492], [8.683, 5.002, 6.904], [8.85, 0.207, 11.164], [8.941, 3.553, 12.278], [3.759, 8.188, 15.407], [5.403, 3.307, 6.498], [3.148, 7.397, 7.702], [1.824, 9.548, 8.027], [3.17, 6.574, 6.298], [3.683, 3.306, 8.476], [4.172, 9.455, 9.093], [5.059, 9.583, 11.595], [0.612, 1.035, 12.204], [9.088, 7.156, 11.77], [3.201, 3.976, 9.994], [5.087, 7.239, 10.086], [0.199, 6.823, 6.048], [8.494, 9.266, 6.62], [4.538, 7.1, 5.569], [6.724, 8.22, 5.048], [2.089, 2.733, 13.466], [2.343, 2.865, 10.836], [7.877, 6.436, 6.682], [0.592, 8.653, 8.614], [2.395, 5.436, 10.083], [10.077, 9.801, 9.097], [9.032, 0.404, 9.561], [10.34, 7.45, 12.792], [0.989, 0.416, 16.474], [7.638, 0.006, 8.858], [7.724, 6.356, 12.165], [3.605, 3.925, 16.415], [3.407, 5.007, 6.549], [8.854, 4.558, 8.477], [1.109, 6.598, 12.184], [5.357, 8.448, 5.987], [8.23, 4.941, 12.851], [4.016, 9.436, 6.329], [6.382, 0.98, 14.474], [8.147, 7.855, 5.838], [7.968, 3.675, 6.218], [6.979, 1.038, 6.51], [7.304, 10.127, 7.331], [1.28, 2.602, 12.122], [5.532, 5.708, 9.987], [1.498, 0.298, 18.096], [4.506, 4.257, 7.465], [0.11, 7.644, 7.45], [5.345, 5.358, 8.378], [6.974, 7.307, 13.232], [3.329, 9.028, 7.777], [9.567, 7.525, 5.07], [6.842, 2.643, 6.846], [8.106, 3.351, 10.835], [8.849, 10.215, 13.695], [2.995, 8.027, 11.152], [9.842, 10.46, 12.443], [4.649, 4.464, 10.688], [5.014, 4.602, 14.311], [6.923, 5.798, 10.824], [1.888, 6.844, 10.789], [0.237, 9.054, 12.468], [2.3, 5.286, 14.851], [10.401, 3.559, 23.95], [3.499, 9.166, 18.642], [10.384, 7.778, 20.051], [10.399, 10.249, 22.424], [5.15, 9.131, 22.137], [6.901, 2.555, 20.176], [5.205, 6.664, 19.838], [5.149, 6.409, 21.938], [5.15, 3.879, 22.128], [6.897, 3.56, 23.947], [3.388, 2.555, 19.938], [8.649, 9.134, 22.132], [5.158, 1.42, 19.832], [6.899, 4.998, 22.418], [10.402, 6.365, 23.89], [10.397, 1.116, 23.901], [1.614, 2.984, 18.135], [1.648, 9.129, 22.133], [10.415, 5.243, 20.073], [3.39, 5.242, 20.27], [1.648, 7.657, 23.521], [3.32, 0.038, 20.21], [3.439, 4.084, 18.509], [8.65, 3.884, 22.136], [8.645, 0.125, 18.238], [8.427, 5.358, 18.22], [1.932, 5.58, 18.126], [6.93, 9.26, 18.455], [5.157, 1.158, 21.94], [8.649, 6.412, 21.935], [3.396, 8.805, 23.952], [6.93, 0.012, 20.231], [3.422, 7.749, 20.094], [2.246, 0.836, 15.551], [6.858, 3.992, 18.748], [1.649, 2.41, 23.526], [8.664, 6.664, 19.78], [5.149, 7.658, 23.524], [8.723, 8.015, 18.125], [10.362, 2.547, 19.934], [10.401, 4.996, 22.418], [3.4, 6.363, 23.894], [1.654, 6.406, 21.936], [10.398, 8.807, 23.948], [3.399, 10.244, 22.423], [10.338, 9.242, 18.588], [6.898, 6.366, 23.892], [6.9, 8.808, 23.95], [8.65, 1.164, 21.94], [1.61, 1.536, 19.776], [1.651, 3.877, 22.132], [1.626, 8.172, 18.281], [3.4, 3.557, 23.949], [3.4, 4.995, 22.419], [8.648, 7.662, 23.52], [5.151, 2.412, 23.522], [3.402, 1.115, 23.893], [8.633, 1.422, 19.803], [1.645, 1.157, 21.943], [5.214, 8.06, 18.35], [4.29, 6.675, 15.819], [6.9, 10.25, 22.425], [10.236, 4.042, 18.351], [10.414, 0.016, 20.231], [6.914, 5.262, 20.334], [8.65, 2.411, 23.527], [5.182, 0.071, 18.342], [0.064, 9.562, 16.424], [6.904, 1.117, 23.901], [5.262, 2.742, 18.213], [5.231, 5.276, 18.367], [1.673, 6.67, 19.791], [6.107, 3.042, 13.082], [10.027, 7.117, 14.34], [8.419, 0.594, 15.663], [1.52, 3.227, 15.559], [10.413, 1.62, 16.162], [7.822, 7.07, 15.721], [4.65, 9.03, 14.348], [8.518, 2.843, 18.194], [8.534, 2.45, 13.323], [0.035, 4.671, 16.443], [2.563, 9.853, 13.158], [6.99, 7.79, 20.0], [2.277, 8.072, 14.772], [6.447, 9.55, 13.331], [1.079, 6.664, 15.992], [7.154, 9.371, 16.338], [4.655, 0.948, 16.153], [3.618, 9.203, 16.652]]}, "structure_after_r2SCAN": {"cell_angstrom": [10.5, 10.5, 29.0], "elements": "O O O O O O Si Si O Si Si O Si Si O O O Si O O O O O Si O Si O O O O O O Si O O Si Si Si O Si O O O O Si O O O Si O O Si Si Si O Si O O O Si O Si O O O Si O O O Si O O O Hf O Hf O O Hf O O O O O Hf Hf O O O O O O Hf O Hf O O O O Hf O O O O O O Hf Hf Hf Hf O O Hf O O O Hf Hf O O O Hf O O O Hf Hf Hf O Hf O O O Hf Hf O O Hf O O O O O Hf Sr O Sm Sm O Sr O O O O Sr O O Sm Sm O Sr O", "tags": "010010110101110000001111100001100101110110010101000011100010001111111111211221122212122212112112111122211112121122222122212122222121121112112111111111111111111111", "positions_angstrom": [[6.141, 8.973, 7.344], [0.125, 3.587, 11.996], [9.391, 1.949, 9.104], [10.166, 5.298, 6.298], [0.932, 7.641, 9.776], [6.963, 2.756, 8.456], [8.35, 3.202, 9.25], [3.944, 5.081, 14.838], [1.742, 6.793, 5.526], [4.461, 8.606, 10.457], [8.683, 5.002, 6.904], [8.792, 0.204, 11.134], [9.027, 3.543, 12.319], [3.76, 8.12, 14.983], [5.403, 3.307, 6.498], [3.148, 7.397, 7.702], [1.824, 9.548, 8.027], [3.17, 6.574, 6.298], [3.683, 3.306, 8.476], [4.172, 9.455, 9.093], [5.109, 9.615, 11.489], [0.62, 1.002, 11.964], [9.073, 7.168, 11.533], [3.185, 3.99, 9.924], [5.209, 7.237, 10.071], [0.199, 6.823, 6.048], [8.494, 9.266, 6.62], [4.538, 7.1, 5.569], [6.724, 8.22, 5.048], [2.4, 2.475, 13.097], [2.234, 2.852, 10.564], [7.877, 6.436, 6.682], [0.592, 8.653, 8.614], [2.422, 5.451, 9.966], [10.077, 9.801, 9.097], [9.031, 0.407, 9.546], [10.332, 7.445, 12.565], [1.06, 0.242, 16.11], [7.638, 0.006, 8.858], [7.778, 6.304, 12.024], [3.712, 3.827, 15.945], [3.407, 5.007, 6.549], [8.854, 4.558, 8.477], [1.079, 6.522, 12.043], [5.357, 8.448, 5.987], [8.381, 4.976, 12.78], [4.016, 9.436, 6.329], [6.35, 1.066, 14.2], [8.147, 7.855, 5.838], [7.968, 3.675, 6.218], [6.979, 1.038, 6.51], [7.304, 10.127, 7.331], [1.355, 2.514, 11.92], [5.537, 5.678, 9.98], [1.646, 0.141, 17.694], [4.506, 4.257, 7.465], [0.11, 7.644, 7.45], [5.345, 5.358, 8.378], [6.984, 7.21, 13.07], [3.329, 9.028, 7.777], [9.567, 7.525, 5.07], [6.842, 2.643, 6.846], [8.186, 3.292, 10.866], [8.996, 10.256, 13.62], [3.063, 7.966, 11.084], [9.892, 10.43, 12.318], [4.62, 4.451, 10.663], [5.143, 4.646, 13.904], [6.961, 5.648, 10.744], [1.932, 6.825, 10.72], [0.26, 9.029, 12.235], [2.375, 5.197, 14.391], [10.417, 3.361, 23.459], [3.482, 8.998, 18.235], [10.366, 7.573, 19.609], [10.415, 10.051, 21.934], [5.165, 8.933, 21.646], [6.92, 2.378, 19.692], [5.216, 6.489, 19.356], [5.165, 6.211, 21.447], [5.166, 3.682, 21.637], [6.913, 3.362, 23.456], [3.414, 2.392, 19.477], [8.665, 8.936, 21.641], [5.16, 1.241, 19.368], [6.915, 4.8, 21.927], [10.418, 6.167, 23.399], [10.413, 0.918, 23.41], [1.652, 2.876, 17.693], [1.664, 8.932, 21.642], [10.434, 5.036, 19.511], [3.425, 5.057, 19.794], [1.664, 7.459, 23.031], [3.351, -0.117, 19.773], [3.473, 3.931, 18.037], [8.666, 3.686, 21.645], [8.653, -0.085, 17.791], [8.403, 5.131, 17.719], [2.094, 5.471, 17.622], [6.904, 9.077, 17.958], [5.173, 0.96, 21.45], [8.665, 6.214, 21.444], [3.412, 8.607, 23.461], [6.937, -0.177, 19.745], [3.431, 7.564, 19.657], [2.233, 0.664, 15.093], [6.84, 3.799, 18.256], [1.665, 2.212, 23.035], [8.668, 6.456, 19.294], [5.164, 7.46, 23.034], [8.744, 7.801, 17.636], [10.321, 2.348, 19.386], [10.417, 4.798, 21.928], [3.416, 6.165, 23.403], [1.67, 6.209, 21.445], [10.413, 8.609, 23.458], [3.415, 10.046, 21.933], [10.328, 9.04, 18.16], [6.914, 6.168, 23.402], [6.916, 8.61, 23.459], [8.666, 0.966, 21.45], [1.635, 1.399, 19.324], [1.667, 3.679, 21.641], [1.61, 7.989, 17.888], [3.416, 3.359, 23.458], [3.416, 4.797, 21.928], [8.664, 7.464, 23.029], [5.167, 2.214, 23.032], [3.418, 0.917, 23.402], [8.618, 1.214, 19.338], [1.661, 0.959, 21.452], [5.196, 7.888, 17.879], [4.286, 6.622, 15.41], [6.915, 10.052, 21.934], [10.165, 3.808, 17.821], [10.426, -0.161, 19.759], [6.935, 5.072, 19.845], [8.666, 2.213, 23.036], [5.178, -0.116, 17.893], [0.205, 9.362, 16.071], [6.92, 0.919, 23.41], [5.259, 2.548, 17.731], [5.274, 5.114, 17.876], [1.694, 6.466, 19.318], [6.091, 2.962, 12.741], [9.965, 7.12, 14.088], [8.358, 0.846, 15.498], [1.597, 3.13, 15.164], [10.514, 1.497, 15.956], [7.856, 6.779, 15.417], [4.667, 9.1, 14.095], [8.431, 2.58, 17.572], [8.601, 2.502, 13.415], [0.031, 4.575, 16.014], [2.647, 9.96, 12.859], [7.007, 7.599, 19.495], [2.342, 7.99, 14.225], [6.625, 9.526, 13.233], [1.152, 6.683, 15.65], [7.105, 9.273, 15.878], [4.599, 0.806, 15.763], [3.467, 9.042, 16.267]]}, "notes_on_the_results": {"known_limit": "Where our DFT code holds a lanthanide's 4f shell in the core, it uses pslibrary's PAW files with an added f projector. That projector was set by agreement with VASP, so a repeat in VASP isn't wholly independent. "}, "run_times": ["melt and quench of 2 cells with the learned potential PET-MAD, 64 runs (162 atoms): 2,085 to 5,682 s each on 4 vCPUs (AMD EPYC, Intel Xeon).", "r²SCAN relaxation in our DFT code, 128 runs (162 atoms): 158 to 825 s each on 16 vCPUs (AMD EPYC, Intel Xeon).", "HSE06 single point in our DFT code, 4 runs (162 atoms): 717 to 1,024 s each on 16 vCPUs (Intel Xeon)."]}